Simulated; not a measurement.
{"formula": "Zr2N", "space_group": "P4_2/mnm", "property": "relaxed structure and formation energy", "method": {"name": "r²SCAN", "program": "dft", "known_error": "On compounds other than oxides and halides in our tests, it missed measured formation enthalpies by 0.06 eV per atom and volumes by 1.6% on average. Its competing phases and elements may have used any of our builds. Put on one zero, their energies agreed within 0.13 meV per atom in nine of ten, but about one magnetic run in fifty ended in another state."}, "notes": ["A learned potential took the relaxation's first steps, and DFT finished it. No distortion of lower symmetry was looked for, except any that an order of spins or orbitals brings, so the crystal may be unstable against one.", "The hull is built from a list of measured and predicted phases of these elements, in the same method. Most of those were relaxed by a learned potential and then loosely by DFT, which in a few left the potential's cell as it was.", "In our tests the cohesive energies of 22 transition metals missed by 0.4 eV per atom on average, and a compound carries its elements' errors in proportion.", "The states at the Fermi level are averaged over about 0.1 eV.", "The formation energy is relative to ω-Zr (lower in r²SCAN than its usual form) and N₂ molecules.", "The relaxed crystal is itself among the listed phases, one from the Materials Project."], "values": {"formation_energy_eV_per_atom": -1.38, "energy_above_hull_meV_per_atom": 0, "cohesive_energy_eV_per_atom": 6.77, "band_gap_eV": 0.0, "states_at_fermi_level_per_eV_per_atom": 0.43, "unenhanced_sommerfeld_coefficient_mJ_per_K2_per_mol_of_atoms": 1.02, "density_g_per_cm3": 6.74, "volume_Å3_per_atom": 16.14, "magnetic_order": "none", "dimensions_of_bonding": 3, "is_polar": false, "nearest_neighbours_Å": {"Zr–N": 2.27}, "neighbours": {"Zr": "3 N at 2.27 Å and 11 Zr (1 at 3.11, 8 at 3.21 and 2 at 3.30 Å)", "N": "6 Zr at 2.27 Å [NZr₆ octahedron, angles 87 to 93°]"}, "lowest_mixture_of_other_formulas": [{"formula": "Zr5N2", "space_group": "C2/c", "share_of_atoms": 0.667, "formation_energy_eV_per_atom": -1.166, "structure_is_from": "Alexandria"}, {"formula": "Zr4N3", "space_group": "C2/m", "share_of_atoms": 0.333, "formation_energy_eV_per_atom": -1.706, "structure_is_from": "OQMD"}], "energy_above_that_mixture_meV_per_atom": -34}, "structure": {"cell": {"a": 5.414, "c": 3.303}, "sites": [["Zr", "4f", 0.2967, 0.2967, 0], ["N", "2a", 0, 0, 0]], "relaxed_in": "r²SCAN", "before_relaxation": {"source": "a calculated one from the Materials Project", "space_group": "P4_2/mnm", "cell": {"a": 5.413, "c": 3.308}, "sites": [["Zr", "4f", 0.2961, 0.2961, 0], ["N", "2a", 0, 0, 0]]}}, "notes_on_the_results": {"notes": ["Through its 3 N, Zr shares an edge with 1 Zr, and corners with 13 Zr (Zr–N–Zr 90 to 180°).", "Another structure of this formula, one built by analogy with a form of Ti₂N, in space group I4_1/amd, lies 6 meV per atom above the crystal.", "No lower state came from starting with parallel spins."]}, "run_times": {"relaxation_and_ground_state": ["r²SCAN single point, 5 runs (6 atoms): from 2 s (350 k-points, light settings) to 14 s (882 k-points) on 4 vCPUs, summing to 32 s.", "r²SCAN relaxation (6 atoms, 384 k-points, 5 steps): 8 s on 4 vCPUs (AMD EPYC).", "r²SCAN single point with band energies (6 atoms, 432 k-points, bands at 228 k-points): 13 s on 4 vCPUs (Intel Xeon Platinum 8375C).", "Together these used 3.5 vCPU-minutes."]}}